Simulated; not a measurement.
{"series": "Crystals in P4_2/mnm with 4 As, 8 Ni and 2 X in the primitive cell: Hall coefficients", "what_changes": "the element X, and at times its site or the structure's type", "about": "These values are gathered from the members' own records, and the series may have further members that aren't given here. A pair of members is compared in the methods that have both. The methods disagree on it if two put it in opposite orders, each by more than any stated margin, and it's otherwise too close to tell if one is within that margin. Signs are counted likewise. A percentage is null where the mean size is within the margin. Agreement between methods doesn't show that they're right.", "quantities": [{"quantity": "the mean weak-field Hall coefficient at 295 K, for equal mean free paths, in 1e-10 m³/C", "methods_and_checks": ["Plane-wave PAW DFT, on perfect crystals at zero pressure, some of which may really be disordered, or stable only at another pressure or temperature. The main method is r²SCAN. Every method takes the main one's 0 K lattice. The transport is semiclassical, and the scattering isn't calculated: all states are assumed to have equal paths. The mean is a third of the Hall tensor's trace, and is negative for electrons. Our Hall coefficients missed their lab check, which was fixed beforehand for equal paths. In 15 nonmagnetic compounds at room temperature, two of them silicides and none an aluminide, the main method's differed from the measured ones by a median 59%, with one sign wrong, and 5 of 14 elements' signs were wrong too. For equal times the compounds' differed by 57%, with no sign wrong. With the phonons' own scattering they differed by 39%, with no sign wrong, in the 14 that gave a value. Most of the measurements are of films or were read off figures, and three doubtful ones were left out. Other studies of three of our worst misses, which we looked for only afterwards, differ from those used by up to tenfold and lie nearer to ours, so these figures may overstate our errors up to twofold."], "members": [{"member": "ScNi4As2 (P4_2/mnm)", "note": "In HSE06 the program warned of a possible lower state, with a gap or unpaired spins, though true metals can get that warning too. None was searched for. The mean Hall coefficient's sign depends on the scattering: r²SCAN's for equal paths is the opposite of that for equal times, and so may be wrong. In r²SCAN its ρλ differs 2.3-fold between directions, so a polycrystal's Hall coefficient can lie far from this mean.", "r²SCAN": -2.56, "PBEsol": -1.83, "LAK": -2.51, "HSE06": -3.01, "r²SCAN with spin–orbit coupling": -2.69}, {"member": "YNi4As2 (P4_2/mnm)", "note": "In HSE06 the program warned of a possible lower state, with a gap or unpaired spins, though true metals can get that warning too. None was searched for. For a field along at least one axis, the Hall coefficient's sign depends on the scattering. In r²SCAN its bands' parts of the mean Hall coefficient for equal paths nearly cancel, so unequal scattering could change even its sign.", "r²SCAN": 0.136, "PBEsol": 0.923, "LAK": 0.573, "HSE06": 3.65, "r²SCAN with spin–orbit coupling": 0.187}, {"member": "LuNi4As2 (P4_2/mnm)", "note": "In HSE06 the program warned of a possible lower state, with a gap or unpaired spins, though true metals can get that warning too. None was searched for. The mean Hall coefficient's sign depends on the scattering: r²SCAN's for equal paths is the opposite of that for equal times, and so may be wrong. In r²SCAN its bands' parts of the mean Hall coefficient for equal paths nearly cancel, so unequal scattering could change even its sign. In r²SCAN its ρλ differs 2.1-fold between directions, so a polycrystal's Hall coefficient can lie far from this mean. In r²SCAN, PBEsol and LAK the Hall tensor's terms change sharply with energy, which our row of energies may not resolve, so at 295 K it may be 10% off or more.", "r²SCAN": -1.78, "PBEsol": -0.987, "LAK": -1.5, "HSE06": -0.53, "r²SCAN with spin–orbit coupling": -1.79}, {"member": "HfNi4As2 (P4_2/mnm)", "note": "In HSE06 the program warned of a possible lower state, with a gap or unpaired spins, though true metals can get that warning too. None was searched for.", "r²SCAN": 0.517, "PBEsol": 0.401, "LAK": 0.588, "HSE06": 1.14, "r²SCAN with spin–orbit coupling": 0.349}], "agreement": {"margin": 0.05, "all methods": {"on_each_member's_sign": {"agree": 4, "disagree": 0}, "on_each_pair's_order": {"agree": 5, "disagree": 1}}, "PBEsol against r²SCAN": {"on_each_member's_sign": {"agree": 4, "disagree": 0}, "on_each_pair's_order": {"agree": 5, "disagree": 1}, "mean_difference": 0.548, "mean_absolute_difference_as_percent_of_the_mean_size": 48.6, "mean_absolute_difference_in_changes_between_members_as_percent_of_their_mean_size": 25.0}, "LAK against r²SCAN": {"on_each_member's_sign": {"agree": 4, "disagree": 0}, "on_each_pair's_order": {"agree": 5, "disagree": 0, "too_close_to_tell": 1}, "mean_difference": 0.21, "mean_absolute_difference_as_percent_of_the_mean_size": 16.8, "mean_absolute_difference_in_changes_between_members_as_percent_of_their_mean_size": 12.3}, "HSE06 against r²SCAN": {"on_each_member's_sign": {"agree": 4, "disagree": 0}, "on_each_pair's_order": {"agree": 5, "disagree": 1}, "mean_difference": 1.23, "mean_absolute_difference_as_percent_of_the_mean_size": 116.9, "mean_absolute_difference_in_changes_between_members_as_percent_of_their_mean_size": 112.3}, "r²SCAN with spin–orbit coupling against r²SCAN": {"on_each_member's_sign": {"agree": 4, "disagree": 0}, "on_each_pair's_order": {"agree": 6, "disagree": 0}, "mean_difference": -0.0642, "mean_absolute_difference_as_percent_of_the_mean_size": 7.2, "mean_absolute_difference_in_changes_between_members_as_percent_of_their_mean_size": 7.0}}}, {"quantity": "the mean weak-field Hall coefficient at 295 K, for equal relaxation times, in 1e-10 m³/C", "methods_and_checks": ["Plane-wave PAW DFT, on perfect crystals at zero pressure, some of which may really be disordered, or stable only at another pressure or temperature. The main method is r²SCAN. Every method takes the main one's 0 K lattice. The transport is semiclassical, and the scattering isn't calculated: all states are assumed to have equal times. The mean is a third of the Hall tensor's trace, and is negative for electrons. Our Hall coefficients missed their lab check, which was fixed beforehand for equal paths. In 15 nonmagnetic compounds at room temperature, two of them silicides and none an aluminide, the main method's differed from the measured ones by a median 59%, with one sign wrong, and 5 of 14 elements' signs were wrong too. For equal times the compounds' differed by 57%, with no sign wrong. With the phonons' own scattering they differed by 39%, with no sign wrong, in the 14 that gave a value. Most of the measurements are of films or were read off figures, and three doubtful ones were left out. Other studies of three of our worst misses, which we looked for only afterwards, differ from those used by up to tenfold and lie nearer to ours, so these figures may overstate our errors up to twofold."], "members": [{"member": "ScNi4As2 (P4_2/mnm)", "note": "In HSE06 the program warned of a possible lower state, with a gap or unpaired spins, though true metals can get that warning too. None was searched for. The mean Hall coefficient's sign depends on the scattering: r²SCAN's for equal paths is the opposite of that for equal times, and so may be wrong. In r²SCAN its ρλ differs 2.3-fold between directions, so a polycrystal's Hall coefficient can lie far from this mean.", "r²SCAN": 1.83, "PBEsol": 2.25, "LAK": 1.92, "HSE06": 1.46, "r²SCAN with spin–orbit coupling": 2.39}, {"member": "YNi4As2 (P4_2/mnm)", "note": "In HSE06 the program warned of a possible lower state, with a gap or unpaired spins, though true metals can get that warning too. None was searched for. For a field along at least one axis, the Hall coefficient's sign depends on the scattering. In r²SCAN its bands' parts of the mean Hall coefficient for equal paths nearly cancel, so unequal scattering could change even its sign.", "r²SCAN": 3.58, "PBEsol": 3.96, "LAK": 3.77, "HSE06": 4.56, "r²SCAN with spin–orbit coupling": 4.01}, {"member": "LuNi4As2 (P4_2/mnm)", "note": "In HSE06 the program warned of a possible lower state, with a gap or unpaired spins, though true metals can get that warning too. None was searched for. The mean Hall coefficient's sign depends on the scattering: r²SCAN's for equal paths is the opposite of that for equal times, and so may be wrong. In r²SCAN its bands' parts of the mean Hall coefficient for equal paths nearly cancel, so unequal scattering could change even its sign. In r²SCAN its ρλ differs 2.1-fold between directions, so a polycrystal's Hall coefficient can lie far from this mean. In r²SCAN, PBEsol and LAK the Hall tensor's terms change sharply with energy, which our row of energies may not resolve, so at 295 K it may be 10% off or more.", "r²SCAN": 2.74, "PBEsol": 3.13, "LAK": 2.89, "HSE06": 3.25, "r²SCAN with spin–orbit coupling": 3.17}, {"member": "HfNi4As2 (P4_2/mnm)", "note": "In HSE06 the program warned of a possible lower state, with a gap or unpaired spins, though true metals can get that warning too. None was searched for.", "r²SCAN": 1.74, "PBEsol": 1.77, "LAK": 1.66, "HSE06": 1.49, "r²SCAN with spin–orbit coupling": 1.76}], "agreement": {"margin": 0.05, "all methods": {"on_each_member's_sign": {"agree": 4, "disagree": 0}, "on_each_pair's_order": {"agree": 5, "disagree": 0, "too_close_to_tell": 1}}, "PBEsol against r²SCAN": {"on_each_member's_sign": {"agree": 4, "disagree": 0}, "on_each_pair's_order": {"agree": 6, "disagree": 0}, "mean_difference": 0.305, "mean_absolute_difference_as_percent_of_the_mean_size": 12.3, "mean_absolute_difference_in_changes_between_members_as_percent_of_their_mean_size": 18.4}, "LAK against r²SCAN": {"on_each_member's_sign": {"agree": 4, "disagree": 0}, "on_each_pair's_order": {"agree": 6, "disagree": 0}, "mean_difference": 0.0875, "mean_absolute_difference_as_percent_of_the_mean_size": 5.2, "mean_absolute_difference_in_changes_between_members_as_percent_of_their_mean_size": 13.5}, "HSE06 against r²SCAN": {"on_each_member's_sign": {"agree": 4, "disagree": 0}, "on_each_pair's_order": {"agree": 5, "disagree": 0, "too_close_to_tell": 1}, "mean_difference": 0.217, "mean_absolute_difference_as_percent_of_the_mean_size": 21.3, "mean_absolute_difference_in_changes_between_members_as_percent_of_their_mean_size": 74.8}, "r²SCAN with spin–orbit coupling against r²SCAN": {"on_each_member's_sign": {"agree": 4, "disagree": 0}, "on_each_pair's_order": {"agree": 6, "disagree": 0}, "mean_difference": 0.36, "mean_absolute_difference_as_percent_of_the_mean_size": 14.6, "mean_absolute_difference_in_changes_between_members_as_percent_of_their_mean_size": 25.2}}}, {"quantity": "the transverse magnetoresistance at 295 K, in 10 T and for a path of 10 nm, in %", "methods_and_checks": ["Plane-wave PAW DFT, on perfect crystals at zero pressure, some of which may really be disordered, or stable only at another pressure or temperature. The main method is r²SCAN. Every method takes the main one's 0 K lattice. The transport is semiclassical, and the scattering isn't calculated: all states are assumed to have equal paths. It's a mean over three axes at right angles, and has no lab check."], "members": [{"member": "ScNi4As2 (P4_2/mnm)", "note": "In HSE06 the program warned of a possible lower state, with a gap or unpaired spins, though true metals can get that warning too. None was searched for.", "r²SCAN": 2.9, "PBEsol": 3.1, "LAK": 3.0, "HSE06": 2.7, "r²SCAN with spin–orbit coupling": 3.5}, {"member": "YNi4As2 (P4_2/mnm)", "note": "In HSE06 the program warned of a possible lower state, with a gap or unpaired spins, though true metals can get that warning too. None was searched for.", "r²SCAN": 3.3, "PBEsol": 3.4, "LAK": 3.4, "HSE06": 3.5, "r²SCAN with spin–orbit coupling": 3.8}, {"member": "LuNi4As2 (P4_2/mnm)", "note": "In HSE06 the program warned of a possible lower state, with a gap or unpaired spins, though true metals can get that warning too. None was searched for.", "r²SCAN": 3.1, "PBEsol": 3.3, "LAK": 3.1, "HSE06": 3.8, "r²SCAN with spin–orbit coupling": 3.7}, {"member": "HfNi4As2 (P4_2/mnm)", "note": "In HSE06 the program warned of a possible lower state, with a gap or unpaired spins, though true metals can get that warning too. None was searched for.", "r²SCAN": 1.7, "PBEsol": 1.7, "LAK": 1.8, "HSE06": 1.7, "r²SCAN with spin–orbit coupling": 2.4}], "agreement": {"margin": 0.01, "all methods": {"on_each_member's_sign": {"agree": 4, "disagree": 0}, "on_each_pair's_order": {"agree": 5, "disagree": 1}}, "PBEsol against r²SCAN": {"on_each_member's_sign": {"agree": 4, "disagree": 0}, "on_each_pair's_order": {"agree": 6, "disagree": 0}, "mean_difference": 0.125, "mean_absolute_difference_as_percent_of_the_mean_size": 4.5, "mean_absolute_difference_in_changes_between_members_as_percent_of_their_mean_size": 14.0}, "LAK against r²SCAN": {"on_each_member's_sign": {"agree": 4, "disagree": 0}, "on_each_pair's_order": {"agree": 6, "disagree": 0}, "mean_difference": 0.075, "mean_absolute_difference_as_percent_of_the_mean_size": 2.7, "mean_absolute_difference_in_changes_between_members_as_percent_of_their_mean_size": 6.0}, "HSE06 against r²SCAN": {"on_each_member's_sign": {"agree": 4, "disagree": 0}, "on_each_pair's_order": {"agree": 5, "disagree": 1}, "mean_difference": 0.175, "mean_absolute_difference_as_percent_of_the_mean_size": 10.0, "mean_absolute_difference_in_changes_between_members_as_percent_of_their_mean_size": 58.0}, "r²SCAN with spin–orbit coupling against r²SCAN": {"on_each_member's_sign": {"agree": 4, "disagree": 0}, "on_each_pair's_order": {"agree": 6, "disagree": 0}, "mean_difference": 0.6, "mean_absolute_difference_as_percent_of_the_mean_size": 21.8, "mean_absolute_difference_in_changes_between_members_as_percent_of_their_mean_size": 12.0}}}]}